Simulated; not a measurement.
{"formula": "Ba5SrO6", "space_group": "C2/m", "property": "point defect", "of": {"defect": "Li on Sr's site"}, "method": {"name": "r²SCAN supercell at one k-point, searched from several starting structures in PBEsol, relaxed in VASP, given its energies by single points in our DFT code, corrected for its size, and set against HSE06's band edges", "program": "VASP 6.6.1 for the supercells' structures, with our DFT code for their energies, our DFT code for the band edges and the permittivity, and pydefect 0.10.1 for the correction", "known_error": "Twenty-four acceptors' levels were 0.26 eV from measured ones on average, and mostly too deep, and localised holes were up to 0.8 eV too deep; formation energies were 0.5 eV off for Schottky and Frenkel pairs, nearly all in halides, and a like calculation of neutral oxygen vacancies was 0.8 eV off. All those tests but the oxygen vacancies' had VASP's energies for the supercells, and not our DFT code's. The cells weren't relaxed again in our DFT code, which would usually change the energies only slightly."}, "notes": ["Charges from +1 to −1 were calculated, in a supercell of 48 atoms whose images lie 10.3 Å apart. There, at one mean-value k-point, away from Γ, VASP relaxed ten defect structures with PBEsol, and then, with r²SCAN, the best at each charge that the defect held. A relaxation stops, often at its first step in the second functional, once it is predicted to gain under 4 meV more in the first or 8 meV in the second, and that gain is counted. One that runs out of steps may have up to 50 meV left. The size correction (after Kumagai and Oba) uses a static permittivity of 47 to 50 by axis.", "This Li has no valence electron left to give once the defect's charge is −1, so at +1 the further holes are on the host's atoms. Only the nearest neighbours are listed, so longer bonds may be left out. HSE06 often makes so wide a gap too narrow, by a few tenths of an eV or, in the widest, by over 2 eV, so levels may lie further from one edge or both than is given, and one just inside the true gap may be missed. The edges' error also passes into the formation energies of charged states, and of those with a shallow or localised carrier.", "The remaining notes are on the crystal's structure and ground state.", "The gap in r²SCAN is typically 20 to 30% too narrow, by our tests."], "caution": "Some of these results are doubtful; see the notes after them.", "structure": {"cell": {"a": 6.717, "b": 11.636, "c": 6.706, "beta": 109.49}, "sites": [["Ba", "2a", 0, 0, 0], ["Ba", "4g", 0, 0.3355, 0], ["Ba", "4h", 0, 0.1672, 0.5], ["Sr", "2d", 0, 0.5, 0.5], ["O", "4i", 0.2611, 0, 0.7452], ["O", "8j", 0.2415, 0.3398, 0.7439]], "relaxed_in": "r²SCAN", "starting_structure": "a calculated one from the Alexandria database"}, "values": {"host_band_gap_eV": 3.48, "stable_charges": [1, 0, -1], "transition_levels": [{"charges": "+1/0", "above_valence_band_eV": null, "below_conduction_band_eV": null}, {"charges": "0/-1", "above_valence_band_eV": null, "below_conduction_band_eV": null}], "formation_energy_with_fermi_level_at_valence_band_top_eV": {"+1": null, "0": null, "-1": 2.33}, "formation_energy_with_fermi_level_in_mid_gap_eV": 0.59, "growth_for_these_energies": {"favours_the_defect": "most", "chemical_potentials_from_elements_at_0_K_eV": {"Li": -2.42, "Sr": -4.85}, "in_equilibrium_with": ["the phases into which the crystal would decompose, in its place", "O₂ gas at 1000 K and 1 bar", "solid SrO from the Materials Project", "solid Li₂O from the Materials Project"]}, "unpaired_electrons": {"+1": null, "0": 1, "-1": 0}}, "ground_state": {"method": "r²SCAN", "program": "our DFT code", "energy_above_hull_meV_per_atom": 13, "magnetic_order": "none"}, "notes_on_the_results": {"notes": ["Aligned by the mean electrostatic potential, HSE06's valence-band top lies 0.73 eV below r²SCAN's, and its conduction-band bottom 0.30 eV above r²SCAN's, whose gap is 2.45 eV with the supercell's settings. Unless it is said below, a deep level stays put while those edges move, so its depth changes by that edge's shift.", "The formation energies and levels are from single points in our DFT code with r²SCAN, at the same k-point, on the structures that VASP relaxed: the perfect cell's and the defect's at charges of +1 and −1, and also as the trapped hole distorts it. The elements' energies are our DFT code's too, as the chemical potentials are. The structures, the spins, the orbitals that decide which states count and the relaxation that follows a capture are VASP's. So are r²SCAN's own gap and band edges above, and the energy by which the perfect crystal traps a carrier, which therefore compares only roughly with the energies here.", "At a charge of −1, it has 3 O at 2.13 to 2.20 Å, where Sr had 6 O at 2.65 Å (of which 3 O are now 3.58 to 3.62 Å away), and lies 0.9 Å off the site. At a charge of +1, it has 4 O at 1.92 to 2.67 Å, where Sr had 6 O at 2.65 Å (of which 2 O are now 2.96 to 3.07 Å away), and lies 0.3 Å off the site, and one O atom has moved 1.3 Å towards the defect's site, and two O have formed a bond of 1.54 Å. At a charge of 0 the defect has the localised hole. 75% of its orbital is on one O, with 9% on another O and 7% on one Ba, up to 5.3 Å away. The first O's 5 bonds to Ba, of 2.58 to 2.72 Å, lengthen by between 0.03 and 0.16 Å.", "These energies put the crystal 13 meV per atom above its competing phases of other formulas, which is within the functional's error, so it is taken as level with them, which narrows the chemical potentials' range or fixes them.", "The following capture's numbers are only for information, and aren't settled, since the energy of one of its two charges isn't. At a charge of 0 the defect can capture an electron from the conduction-band bottom, which frees 3.09 eV. The atoms then move, by 3.9 amu^½ Å in mass-weighted distance, and give 0.98 eV to phonons, so the emission peaks at 2.11 eV. Of that relaxation, 0.43 eV is the correction for the cell's size, mostly for the ions' polarisation beyond it. The motion and its forces are only those within the cell. By the forces that set off that motion, the phonons' mean energy is 32 meV, and so the Huang–Rhys factor is 31. That makes the band 0.42 eV wide at half its height in the cold, and 0.56 eV at 300 K. The two states' parabolas cross 1.1 eV up, which is the classical barrier to capture without light. Any error in HSE06's gap passes into these energies.", "A hole traps itself beside it by 0.39 eV, and in the perfect crystal by 0.25 eV, both by VASP, so the defect hardly binds it, and the energy and levels at a charge of 0 aren't counted.", "These numbers aren't settled, and are only for information. With the Fermi level at the valence-band top, the formation energy came out at 1.94 eV at a charge of 0. A localised carrier's energy is from an orbital of the distorted cell without it, and moves with its band edge from r²SCAN to HSE06.", "O₂ is taken as no richer than at 1000 K and 1 bar, and all else is at 0 K. With the Fermi level less than 1.15 eV below the conduction-band bottom its energy is below zero, so it would form until it had pushed the Fermi level back.", "With two or more holes, this defect may have a lower structure than the search found, since two O atoms can then bond, and not every pair was tried. So the values that this is likeliest to change aren't given, and the others are for the structures that were found."]}, "run_times": {"this_property": ["Our DFT code, r²SCAN single point, 5 runs: from 8 s (12 atoms, 36 k-points) to 49 s (48 atoms, 1 k-point, charged cell) on 4 vCPUs (Intel Xeon), summing to 2.5 min.", "Our DFT code, HSE06 single point with band energies (12 atoms, 36 k-points, bands at 1 k-point): 40 s on 16 vCPUs (AMD EPYC).", "Our DFT code, r²SCAN single point with band energies, 2 runs (12 atoms, 100 k-points): 15 s (bands at 4 k-points) and 40 s (bands at 14 k-points) on 4 vCPUs (Intel Xeon).", "Our DFT code, r²SCAN DFPT Γ-point phonons, permittivity and Born charges with their ground state (12 atoms, 4×4×4 k-mesh, further k-points of its own for the field's response): 95 s on 4 vCPUs (Intel Xeon 6975P-C).", "pydefect, finite-size charge corrections, 15 runs: 2 to 3 s each on 4 vCPUs (AMD EPYC), summing to 32 s.", "Its runs, timed or not, include those on the perfect crystal, and any on an element, but not those behind its hull of competing phases."]}}